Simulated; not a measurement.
{"formula": "Ga2SbTe4Cl7", "space_group": "P2_1/c", "property": "spin–orbit splittings at the band edges", "method": {"name": "r²SCAN with spin–orbit coupling", "program": "dft", "known_error": "In our tests on 11 semiconductors with no atom heavier than tellurium, r²SCAN's split-off energies were typically 5% under the measured ones (in Carrier and Wei, arXiv:cond-mat/0403409), while its gaps are usually too narrow, and its spin splittings have had only one test against measurement (Sakano et al., arXiv:1205.3005)."}, "notes": ["The bands, and so the gap, were made self-consistent with spin–orbit coupling, with no atom moved.", "The crystal has an inversion, which with time reversal keeps every level twofold, so no band's spins are split.", "The remaining notes are on the crystal's structure and ground state.", "The gap of a halide in r²SCAN+rVV10 is typically 25 to 35% too narrow, by our tests.", "With spin–orbit coupling a gap in r²SCAN+rVV10 is usually too narrow, so it needn't be nearer the real one than the gap without."], "caution": "The crystal's structure or ground state is in some doubt; see the notes after the results.", "structure": {"cell": {"a": 7.184, "b": 18.943, "c": 14.099, "beta": 115.84}, "sites": [["Ga", "4e", 0.0699, 0.221, 0.2631], ["Ga", "4e", 0.2676, 0.6468, 0.9509], ["Sb", "4e", 0.1779, 0.0191, 0.9125], ["Te", "4e", 0.1015, 0.6034, 0.5064], ["Te", "4e", 0.4491, 0.016, 0.2603], ["Te", "4e", 0.4669, 0.6145, 0.6874], ["Te", "4e", 0.492, 0.0818, 0.0961], ["Cl", "4e", 0.0038, 0.083, 0.6313], ["Cl", "4e", 0.0096, 0.1123, 0.2868], ["Cl", "4e", 0.1926, 0.2176, 0.9062], ["Cl", "4e", 0.2351, 0.2365, 0.169], ["Cl", "4e", 0.2608, 0.7378, 0.838], ["Cl", "4e", 0.2953, 0.6998, 0.0915], ["Cl", "4e", 0.4527, 0.0924, 0.527]], "relaxed_in": "r²SCAN+rVV10", "starting_structure": "a measured one from the Crystallography Open Database"}, "values": {"r²SCAN_gap_without_the_coupling_eV": 1.5, "r²SCAN_gap_with_the_coupling_eV": 1.34, "valence_top_at": "Γ", "conduction_bottom_at": "Γ", "valence_spin_splitting_meV": 0, "valence_spin_splitting_coefficient_α_eV_Å": 0, "conduction_spin_splitting_meV": 0, "conduction_spin_splitting_coefficient_α_eV_Å": 0}, "ground_state": {"method": "r²SCAN+rVV10", "program": "dft", "energy_above_hull_meV_per_atom": 0, "magnetic_order": "none"}, "notes_on_the_results": {"notes": ["Without the coupling, neither edge is a threefold level that lies clear of the other bands, so no split-off energy is given.", "The remaining notes are on the crystal's structure and ground state.", "The ground state's band edges weren't searched for again with spin–orbit coupling, so its gap with that may be too wide."]}, "run_times": {"this_property": ["r²SCAN single point, 2 runs (56 atoms): 23 s (6 k-points) and 66 s (24 k-points) on 16 vCPUs (Intel Xeon).", "r²SCAN single point with band energies, 2 runs (56 atoms, 6 k-points): 31 s (bands at 5 k-points) and 48 s (bands at 33 k-points) on 16 vCPUs.", "r²SCAN+SOC single point with band energies (56 atoms, 6 k-points, with a search for the band edges over many further k-points): 3.1 min on 16 vCPUs (Intel Xeon).", "Together these used 94 vCPU-minutes."]}}